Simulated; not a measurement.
{"step": "CHOH* → CH* + OH*", "face": "θ-CuAl₂(101)", "about": "Part of a network of reactions for the thermal atomic layer deposition of CuAl2 on itself. The slab was cut from the crystal at rev-vdW-DF2's lattice (a = 6.044, c = 4.870 Å), and is 6.3 Å thick, with its lowest 42% of atoms held and Al and Cu outermost. In rev-vdW-DF2 its surface energy is 20% above that of the lowest face that was tried, (001), at chemical potentials midway between those of the film's equilibria with its two neighbouring solids. In rev-vdW-DF2's tests of this slab with Cl, CO and an adatom, a finer k-mesh than the energies' moved an energy of adsorption by up to 0.03 eV (2.5%), a wider cell (where the site was the same) by 0.01 eV (1.1%), and more held layers by 0.11 eV (10.4%), where the percentages are of those energies' mean size. By rev-vdW-DF2's static energies this ending would take up more Al even at the film's Al-poor limit, so a lone fragment here binds to a face that would probably be partly covered. The film is taken to be this form of the crystal, though it may grow in another, or be amorphous.", "method": "Plane-wave PAW DFT in our DFT code. rev-vdW-DF2 made the structures and vibrations, from starts that learned potentials proposed, and r²SCAN+rVV10, optB88-vdW and RPBE are single points on those structures. optB88-vdW is close kin to rev-vdW-DF2, so their agreement shows little, and RPBE has no dispersion, so it binds large fragments too weakly. A star marks what is adsorbed. Each fragment is alone in its cell on a clean face, where a film that grows is crowded and rough. Energies are electronic, with no zero-point energy unless they say so. The slab is Al48Cu24, with its lowest 30 atoms held, in a cell of 1.41 nm² by 22.5 Å, with a dipole correction. Its k-mesh is 2×2 shifted for structures and 3×3 shifted for energies, which are extrapolated from a Gaussian smearing of 0.2 eV. Each energy had a search for lower electronic states. rev-vdW-DF2's also tested for a magnet, and the other methods have spin only where it found one. Wavenumbers are with the slab held still, so by the reduced mass the stretch of a bond to one of its atoms is too low, by up to about half where that atom is much the lighter. Reactants and products are each at their lowest found, and apart, from runs that aren't among those timed here. Atoms count as bonded within 1.22 times the sum of their covalent radii plus 0.1 Å, and hollows of different stacking aren't told apart.", "search": "The learned potential PET-MAD began 18 scans and 40 guesses with the bonds half made, and refined the lowest, which it also tried at 24 other places. Another learned potential climbed from 32 copies of the lowest tops. DFT tried 3 of the lowest paths, and a lower one may exist. Moves between sites and conformers are taken to be faster than the step. One calculator jumped between all these structures, which is the likely cause of any warning on its trajectory's energy.", "known_errors": ["Against 15 barriers of small molecules on Ru, Rh, Ir and NiAl, derived from measurements (three are those of functionals that match molecular beams, one of them RPBE), the mean absolute error was 0.41 eV (46% of the mean size) in rev-vdW-DF2, 0.50 (55%) in r²SCAN+rVV10, 0.35 (39%) in optB88-vdW and 0.16 (18%) in RPBE. On average rev-vdW-DF2 put the 7 from the gas 0.56 eV (77%) too low, the 5 splittings on the surface 0.29 eV (31%) too low and the 3 recombinations 0.28 eV (22%) too high. In rev-vdW-DF2, 29 differences between them of over 0.2 eV (0.87 on average) were 58% off, and 86% had the right sign. So rev-vdW-DF2 missed our pass mark (0.2 eV and 25%, with differences under 50% off and 85% right in sign). RPBE met it. Trends between faces are barely tested. No measured case had a halogen, a precursor or a large ligand, or was on Mo or a silicide.", "A random 162 steps were searched again on PET-MAD alone, about three times as hard and from another seed. In rev-vdW-DF2 its top was over 0.1 eV lower (about 14% of a typical barrier) in 24, and that much higher in 11. Only 10 of the lower ones were converged saddles that lead to the products, and those were at most 0.5 eV lower.", "As a test of the program alone, VASP made r²SCAN+rVV10 single points on the same structures for 1099 steps of smaller fragments without spin. Its barriers differed from our DFT code's by a mean 0.004 eV (0.6% of their mean size), and by at most 0.03."], "outcome": "The top is a saddle that was converged on DFT's forces, with a negative curvature along its mode. DFT relaxations from its two sides gave the structures before and after it. Those could stop at 0.05 eV/Å, so either may be a shelf and no true minimum.", "top_above_the_reactants_eV": {"rev-vdW-DF2": 0.37, "r²SCAN+rVV10": 0.42, "optB88-vdW": 0.33, "RPBE": 0.33, "range": "0.09 eV, 25% of their mean size (0.09 eV without RPBE)"}, "reaction_energy_eV": {"rev-vdW-DF2": -1.36, "r²SCAN+rVV10": -1.53, "optB88-vdW": -1.42, "RPBE": -1.3, "range": "0.23 eV, 16% of their mean size (0.17 eV without RPBE)", "signs": "agree"}, "rates": {"about": "By transition-state theory, at kT/h over the highest in free energy of the top and the two sides, with no tunnelling, diffusion or count of equivalent paths. Where two fragments meet, a constant is per site, and is to be multiplied by both coverages. The adsorbate's atoms vibrate harmonically on a rigid slab, with imaginary modes and those under 50 cm⁻¹ raised to that, which understates the entropy of what is loosely bound.", "°C": [200, 300, 400], "forward": {"rev-vdW-DF2_zero_point_change_to_the_top_eV": -0.08, "rev-vdW-DF2_prefactor_over_the_top_at_300_°C_per_s": "2.2e+13", "log10_rate_constant_per_s": {"rev-vdW-DF2": [10.2, 10.8, 11.2], "r²SCAN+rVV10": [9.6, 10.3, 10.9], "optB88-vdW": [10.6, 11.2, 11.5], "RPBE": [10.7, 11.2, 11.6], "range": [1.1, 0.9, 0.7], "range_without_RPBE": [1.0, 0.9, 0.6]}}, "backward": {"rev-vdW-DF2_zero_point_change_to_the_top_eV": -0.02, "rev-vdW-DF2_prefactor_over_the_top_at_300_°C_per_s": "8.3e+12", "log10_rate_constant_per_s": {"rev-vdW-DF2": [-5.4, -2.2, 0.1], "r²SCAN+rVV10": [-7.8, -4.2, -1.6], "optB88-vdW": [-5.6, -2.4, -0.1], "RPBE": [-4.3, -1.3, 0.8], "range": [3.5, 2.9, 2.4], "range_without_RPBE": [2.4, 2.0, 1.7]}}}, "in_rev-vdW-DF2": {"apart": {"CHOH*": "C to 1 Al and 1 Cu; O to 1 Al", "CH*": "C to 3 Al and 1 Cu", "OH*": "O to 1 Al and 1 Cu"}, "along_the_path": {"before": {"eV_against_the_top_on_the_structures_mesh": -0.29, "parting_C1–O3_Å": 1.54, "bonded": "C to 2 Al and 1 Cu; O to 1 Al"}, "top": {"eV_against_the_top_on_the_structures_mesh": 0.0, "parting_C1–O3_Å": 2.07, "bonded": "C to 1 Al and 1 Cu; O to 1 Al"}, "after": {"eV_against_the_top_on_the_structures_mesh": -1.77, "parting_C1–O3_Å": 2.97, "bonded": "C to 2 Al and 1 Cu; O to 2 Al"}}, "at_the_top": {"bonds_to_the_slab_Å": {"C1–Cu(s)": [1.91], "C1–Al(s)": [1.98], "O3–Al(s)": [1.78]}, "own_bonds_Å": {"C1–H2": 1.1, "O3–H4": 0.98}, "bader_charge_e": -1.54, "bader_charges_e": {"C1": -0.9, "H2": 0.07, "O3": -1.26, "H4": 0.55}, "work_function_eV": {"clean": 4.6, "with_it": 4.62}, "d_band_centre_of_the_bonded_atoms_when_clean_eV": -3.3, "largest_move_of_a_slab_atom_Å": 0.3, "wavenumbers_cm-1": "271i 99 138 453 481 513 565 668 719 861 3053 3566", "structure_Å": "C1 0.00 0.00 0.99; H2 0.13 -0.24 2.05; O3 -1.05 1.70 1.54; H4 -0.44 2.46 1.58; Al(s) 1.18 0.72 -0.42; Cu(s) -1.05 -1.02 -0.25; Al(s) -2.00 1.39 0.07"}}, "run_times": ["a search for a fragment's poses with the learned potential PET-MAD (76 atoms): 132 s on 16 vCPUs (AMD EPYC).", "a search for a step's saddles with the learned potential PET-MAD (76 atoms): 349 s on 16 vCPUs (AMD EPYC).", "rev-vdW-DF2 search for a saddle and its ends in our DFT code, with the learned potential PET-MAD choosing the steps (76 atoms): 675 s on 16 vCPUs (AMD EPYC).", "rev-vdW-DF2 relaxation of a slab in our DFT code (72 atoms): 53 s on 16 vCPUs (Intel Xeon).", "rev-vdW-DF2 single point on a slab in our DFT code, with a search for lower electronic states, 3 runs (72 to 76 atoms): 18 to 439 s each on 16 vCPUs (AMD EPYC, Intel Xeon).", "r²SCAN+rVV10 single point on a slab in our DFT code, with a search for lower electronic states, 2 runs (72 to 76 atoms): 109 to 152 s each on 16 vCPUs (AMD EPYC, Intel Xeon).", "optB88-vdW single point on a slab in our DFT code, with a search for lower electronic states, 2 runs (72 to 76 atoms): 28 to 61 s each on 16 vCPUs (AMD EPYC, Intel Xeon).", "RPBE single point on a slab in our DFT code, with a search for lower electronic states, 2 runs (72 to 76 atoms): 21 to 40 s each on 16 vCPUs (AMD EPYC, Intel Xeon).", "searches for saddles and their ends with a learned potential, and not DFT (76 atoms): 16 s on one shared H100.", "rev-vdW-DF2 force constants of an adsorbate by finite differences in our DFT code (76 atoms): 352 s on 16 vCPUs (Intel Xeon)."]}